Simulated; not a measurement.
{"conductor": "Al3Sc (L12)", "boundary": "Σ5 (310)[001] symmetric tilt boundary", "disorientation_deg": 36.9, "guest": "Ru in place of Al", "series": ["The resistance that guests add to the Σ5 (310)[001] symmetric tilt boundary of Al3Sc (L12)", "The resistance that Ru adds to conductors' grain boundaries"], "method": "Landauer transmission at zero bias between two semi-infinite perfect crystals, from plane-wave PAW DFT in our DFT code, in r²SCAN, PBEsol and LAK (the meta-GGA of Lebeda, Aschebrock and Kümmel), all on one structure. The junction's potential comes from a slab of 156 atoms, with about 15 Å or more of each crystal, k-points that span 38 Å or more, a Gaussian smearing of 0.1 eV and no search for lower electronic states. Each crystal's potential comes from a bulk run of its own. The plane waves fade out smoothly around 450 eV in r²SCAN, 360 eV in PBEsol and 570 eV in LAK. The conductance per area, G, is averaged over the electrons' energies at 300 K, with the atoms at rest, and is summed over 392 inequivalent k-points in r²SCAN, which the program refined. With G₁ and G₂ the perfect crystals' ballistic conductances, the specific resistance is 1/G − (1/G₁ + 1/G₂)/2, a formula that takes the arriving electrons' directions to be randomised. 1 fΩ m² is 10⁻¹⁵ Ω m². Those sizes and methods are of the cell with 1.89 guests per nm². The clean boundary has the same cutoffs, in its own repeat.", "structure_found_by": "The clean boundary is flat, ordered and at 0 K. 14,203 trials on interatomic potentials, ranked by the learned potential PET-MAD, proposed its forms, at the crystal's own composition. r²SCAN relaxed the best in a periodic bicrystal, whose boundaries are about 15 Å apart, and this is the lowest that ended soundly, or the simplest that ties with it. It was then set between two perfect crystals at r²SCAN's lattice, which were held at the offset of that bicrystal's grains, and r²SCAN relaxed the 21 Å between them again, in a slab with about 7 Å or more of each. At 0.95 guests per nm², a learned potential proposed the guest's sites, r²SCAN relaxed 7 of them, and the lowest sound one was taken. Each denser cell starts from that site in a smaller repeat, with no new search, so it needn't be the lowest form at its coverage, and whether it would form wasn't calculated. Every cell was relaxed as a bicrystal with guests at one of its two boundaries, whose grains could part and slide, and then between perfect crystals as the clean one was. The guests are an ordered array, and not a random one. The dilute guest had no moment over 0.1 μB, so no cell has spin.", "tests": "On 15 ordered grain boundaries in 11 conductors, 25 Å of each crystal in the slab changed the resistance by at most 0.5%. Relaxing a region about 10 Å thicker around each of those boundaries changed its resistance by at most 2%. As a second code, SIESTA with TBtrans repeated 200 of our smaller ordered boundaries in PBEsol, on the same structures and by the same formula. Of those, 95 had a guest, and 183 were drawn at random. It gave no result on 2 more. Our DFT code's whole resistance differed from SIESTA's by a median 1.3%, and by at most 20%. In seven null tests, in which the guest was the host's own atom in a shaken supercell, the resistance came within 1.5% of the clean boundary's, and our margin for a real change is twice that. Without the refined run, what the guests add in the main method moved by a median 0.2% of the clean boundary's resistance, and by at most 3%, in 51 cells of 19 cases. A null test at copper's coherent twin was then 3.6% off, so without that run the margin is 7% at a boundary that reflects under a tenth.", "lab_check": "We found no usable measurement of what a known amount of an impurity adds to a boundary's resistance. On elemental metals' clean boundaries this method missed its lab check, as in earlier studies, since real polycrystals resisted up to several times as much.", "the_dilute_site": {"about": "In r²SCAN, PBEsol and RPBE, on r²SCAN's structures, scaled to each method's lattice, at a fixed length and at 0 K. A negative energy favours the boundary over the guest's lowest such site in the bulk. In 20 tests, twice the area moved such an energy by about 0.04 eV on average (3 to 6% of the mean size), and by 0.2 eV at most. The lab check above isn't of these energies.", "sort": "in place of Al", "distance_from_the_boundary's_plane_A": 1.13, "segregation_energy_eV": {"r²SCAN": -1.64, "PBEsol": -1.51, "RPBE": -1.41}}, "by_coverage": [{"guests_per_nm2": 0.95, "guests'_spacing_along_their_rows_and_between_those_A": [8.2, 12.9], "doubts": ["Some of these results are doubtful; see the notes after them."], "results": {"r²SCAN": {"specific_resistance_fOhm_m2": 1.83, "conductance_per_fOhm_m2": 0.2813, "perfect_crystal's_ballistic_conductance_per_fOhm_m2": 0.579, "percent_of_channels_reflected": 51.4, "program's_estimate_of_the_k_sum's_error_in_the_conductance_percent": 0.7}, "PBEsol": {"specific_resistance_fOhm_m2": 1.8, "conductance_per_fOhm_m2": 0.2839, "perfect_crystal's_ballistic_conductance_per_fOhm_m2": 0.581, "percent_of_channels_reflected": 51.1, "program's_estimate_of_the_k_sum's_error_in_the_conductance_percent": 0.7}, "LAK": {"specific_resistance_fOhm_m2": 1.84, "conductance_per_fOhm_m2": 0.2799, "perfect_crystal's_ballistic_conductance_per_fOhm_m2": 0.577, "percent_of_channels_reflected": 51.5, "program's_estimate_of_the_k_sum's_error_in_the_conductance_percent": 0.7}}, "clean_boundary's_specific_resistance_fOhm_m2": {"r²SCAN": 1.79, "PBEsol": 1.76, "LAK": 1.81}, "added_resistance_fOhm_m2": {"r²SCAN": 0.04, "PBEsol": 0.04, "LAK": 0.03}, "added_as_percent_of_the_clean": {"r²SCAN": 2, "PBEsol": 2, "LAK": 2}, "agreement": "The change is within our margin of 3% in every method.", "in_r²SCAN": {"guest's_neighbours_within_1.25_times_its_shortest_bonds_A": {"Al": [2.45, 2.55, 2.55, 2.61, 2.63, 2.63, 2.67, 2.72]}, "widening_over_the_clean_boundary_A": -0.05, "grains'_slide_from_the_start_A": 0.05, "largest_change_in_a_distance_under_3.5_A_from_the_start_A": 0.03, "guest's_Bader_charge_e": "left out, as the program doubted its basins"}, "notes_on_the_results": {"doubts": ["In r²SCAN and PBEsol and LAK this cell or the clean one lacks the second, refined self-consistent run, so their difference is less sure."]}}, {"guests_per_nm2": 1.89, "guests'_spacing_along_their_rows_and_between_those_A": [4.1, 12.9], "doubts": ["Some of these results are doubtful; see the notes after them."], "results": {"r²SCAN": {"specific_resistance_fOhm_m2": 1.68, "conductance_per_fOhm_m2": 0.2937, "perfect_crystal's_ballistic_conductance_per_fOhm_m2": 0.578, "percent_of_channels_reflected": 49.2, "program's_estimate_of_the_k_sum's_error_in_the_conductance_percent": 0.6}, "PBEsol": {"specific_resistance_fOhm_m2": 1.65, "conductance_per_fOhm_m2": 0.2969, "perfect_crystal's_ballistic_conductance_per_fOhm_m2": 0.581, "percent_of_channels_reflected": 48.9, "program's_estimate_of_the_k_sum's_error_in_the_conductance_percent": 0.6}, "LAK": {"specific_resistance_fOhm_m2": 1.69, "conductance_per_fOhm_m2": 0.2918, "perfect_crystal's_ballistic_conductance_per_fOhm_m2": 0.577, "percent_of_channels_reflected": 49.4, "program's_estimate_of_the_k_sum's_error_in_the_conductance_percent": 0.6}}, "clean_boundary's_specific_resistance_fOhm_m2": {"r²SCAN": 1.79, "PBEsol": 1.76, "LAK": 1.81}, "added_resistance_fOhm_m2": {"r²SCAN": -0.12, "PBEsol": -0.11, "LAK": -0.12}, "added_as_percent_of_the_clean": {"r²SCAN": -6, "PBEsol": -6, "LAK": -6}, "agreement": "All 3 methods with a value have it lower the resistance, by 6%.", "in_r²SCAN": {"guest's_neighbours_within_1.25_times_its_shortest_bonds_A": {"Al": [2.47, 2.54, 2.54, 2.58, 2.63, 2.63, 2.68, 2.72], "Sc": [3.11, 3.11]}, "widening_over_the_clean_boundary_A": -0.09, "grains'_slide_from_the_start_A": 0.11, "largest_change_in_a_distance_under_3.5_A_from_the_start_A": 0.13, "guest's_Bader_charge_e": "left out, as the program doubted its basins"}, "notes_on_the_results": {"doubts": ["In r²SCAN and PBEsol and LAK this cell or the clean one lacks the second, refined self-consistent run, so their difference is less sure."]}}], "the_boundary": {"about": "In r²SCAN, for the clean boundary in the periodic bicrystal. A bond joins unlike atoms within 3.61 Å. An atom is disturbed if its neighbours lie, as a root mean square, over a tenth of the shortest bond from their places in either grain.", "lattice_constants_A": [4.087, 4.087, 4.087], "energy_J_m2": 0.948, "excess_volume_A3_per_A2": 0.36, "repeat's_area_A2": 52.8, "the_boundary's_plane_is": "no mirror or glide plane", "disturbed_atoms_per_nm2": 36.0, "net_bonds_missing_per_nm2": 7.6, "shortest_distances_A": {"bicrystal": {"Al–Al": 2.54, "Al–Sc": 2.85, "Sc–Sc": 3.39}, "bulk": {"Al–Al": 2.89, "Al–Sc": 2.89, "Sc–Sc": 4.09}}}, "structure_at_1.89_guests_per_nm2": {"guest's_place_among_the_atoms_between_counted_from_0": 33, "repeat_in_the_plane_A": [[4.0866, 0.0, 0.0], [0.0, 12.923, 0.0]], "lower_crystal": {"fills_the_heights_below_A": 4.195, "vectors_A": [[4.0866, 0.0, 0.0], [0.0, 12.923, 0.0], [0.0, -3.8769, 1.2923]], "atoms_A": [["Sc", 3.065, 8.67, 7.102], ["Al", 5.108, 6.732, 7.748], ["Al", 5.108, 9.316, 9.041], ["Al", 3.065, 7.378, 9.687]]}, "atoms_between_A": [["Al", 3.065, 9.961, 4.521], ["Sc", 3.065, 3.507, 4.525], ["Al", 1.022, 8.028, 5.175], ["Al", 1.022, 1.566, 5.171], ["Al", 3.065, 6.092, 5.821], ["Sc", 3.065, 12.553, 5.811], ["Al", 1.022, 4.16, 6.468], ["Al", 1.022, 10.609, 6.46], ["Al", 3.065, 2.218, 7.105], ["Sc", 3.065, 8.667, 7.13], ["Al", 1.022, 0.271, 7.742], ["Al", 1.022, 6.738, 7.759], ["Al", 3.065, 11.257, 8.387], ["Sc", 3.065, 4.809, 8.414], ["Al", 1.022, 9.309, 9.069], ["Al", 1.022, 2.859, 9.062], ["Sc", 3.065, 0.904, 9.663], ["Al", 3.065, 7.381, 9.76], ["Al", 1.022, 11.914, 10.35], ["Al", 1.022, 5.48, 10.357], ["Sc", 3.065, 9.976, 10.947], ["Al", 3.065, 3.444, 10.988], ["Al", 1.022, 1.498, 11.646], ["Al", 1.022, 8.101, 11.776], ["Al", 3.065, 12.494, 12.296], ["Sc", 3.065, 6.027, 12.364], ["Al", 1.022, 4.023, 12.644], ["Al", 1.022, 10.683, 12.942], ["Sc", 3.065, 2.236, 13.766], ["Al", 1.022, 0.137, 14.069], ["Al", 1.022, 6.861, 14.17], ["Sc", 3.065, 9.07, 14.171], ["Al", 1.022, 4.323, 15.159], ["Ru", 1.022, 10.895, 15.651], ["Al", 3.065, 12.547, 15.668], ["Al", 3.065, 6.358, 15.714], ["Al", 1.022, 8.4, 16.32], ["Sc", 1.022, 1.708, 16.419], ["Al", 3.065, 3.69, 16.933], ["Al", 3.065, 10.184, 16.982], ["Sc", 1.022, 5.689, 17.685], ["Al", 1.022, 12.129, 17.793], ["Al", 3.065, 7.65, 18.262], ["Al", 3.065, 1.121, 18.333], ["Al", 1.022, 3.085, 18.945], ["Sc", 1.022, 9.541, 18.992], ["Al", 3.065, 5.026, 19.592], ["Al", 3.065, 11.482, 19.655], ["Al", 1.022, 6.975, 20.269], ["Sc", 1.022, 0.508, 20.297], ["Al", 3.065, 2.441, 20.905], ["Al", 3.065, 8.896, 20.932], ["Sc", 1.022, 4.379, 21.539], ["Al", 1.022, 10.833, 21.588], ["Al", 3.065, 12.778, 22.227], ["Al", 3.065, 6.311, 22.203], ["Al", 1.022, 1.8, 22.864], ["Sc", 1.022, 8.245, 22.873], ["Al", 3.065, 3.732, 23.502], ["Al", 3.065, 10.188, 23.52], ["Al", 1.022, 5.656, 24.151], ["Sc", 1.022, 12.131, 24.165], ["Al", 3.065, 7.593, 24.804], ["Al", 3.065, 1.146, 24.805]], "upper_crystal": {"fills_the_heights_above_A": 25.134, "vectors_A": [[-4.0866, 0.0, 0.0], [0.0, -12.923, 0.0], [0.0, 3.8769, 1.2923]], "atoms_A": [["Sc", 1.022, 9.538, 18.995], ["Al", -1.022, 11.476, 19.642], ["Al", -1.022, 8.892, 20.934], ["Al", 1.022, 10.83, 21.58]]}}, "run_times": ["r²SCAN relaxation between two leads, in our DFT code (108 atoms): 12 s on one H200.", "r²SCAN relaxation of a bicrystal and its third vector, in our DFT code, 4 runs (88 to 176 atoms): 22 to 126 s each on 32 vCPUs (AMD EPYC).", "r²SCAN relaxation between two leads, in our DFT code, 2 runs (108 to 216 atoms): 98 to 126 s each on 32 vCPUs (AMD EPYC, Intel Xeon).", "r²SCAN transmission in our DFT code, 2 runs (156 to 312 atoms): 89 to 221 s each on one H100.", "PBEsol transmission in our DFT code, 2 runs (156 to 312 atoms): 62 to 158 s each on one H100.", "LAK transmission in our DFT code, 2 runs (156 to 312 atoms): 126 to 337 s each on one H100.", "r²SCAN transmission in our DFT code (156 atoms): 2,015 s on 32 vCPUs (AMD EPYC).", "PBEsol transmission in our DFT code (156 atoms): 2,015 s on 32 vCPUs (Intel Xeon).", "LAK transmission in our DFT code (156 atoms): 1,143 s on 32 vCPUs (AMD EPYC)."]}